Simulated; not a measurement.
{"property": "adsorption energy", "adsorbate": "N2O", "adsorbate_name": "nitrous oxide", "adsorbate_formula": "N2O", "surface": "bare W(110)", "series": ["Adsorption of oxidants on bare W(110), changing the oxidant", "Adsorption of N2O on the close-packed faces of bare metals, changing the metal", "Adsorption of N2O on the metals, nitrides and oxides that meet in selective deposition, changing the surface"], "definition": "The energy of the slab with one adsorbate, less those of the relaxed clean slab and the free adsorbate, so that a negative one means binding. It has no zero-point, thermal or spin–orbit term.", "method": "Plane-wave PAW DFT, with a dipole correction and Gaussian smearing of 0.2 eV, extrapolated to none. r²SCAN+rVV10 relaxed the slabs at a cutoff of 570 eV with a Γ-centred 3×3 mesh. rev-vdW-DF2 and vdW-DF2 each relaxed the lowest structure and its references again, with no search of its own (so a looser form may be lower in it) and with the slab scaled to its own lattice, at 510 eV (570 for vdW-DF2). The free adsorbate is in a box, at Γ with 0.01 eV of smearing. The DFT code's cutoffs are the middle of a smooth edge, and its single points have its search for lower electronic states. The slab's runs have no spin.", "slab": "The slab was cut from the bulk crystal, with 4 atomic layers. The lowest 2 are held at the bulk's places. Its cell has 64 W, and one adsorbate on one side, which is 0.88 per nm².", "search": "The learned potential PET-MAD with D3 and another learned potential proposed poses from 208 starts and 24 further moves. DFT took a few steps in 12 trials, and went on to relax 4. The search was for the whole molecule, and didn't look for its reactions, whose products may lie much lower. Starts were put in contact, so a barrier may lie between the gas and a structure here.", "known_errors": "Against 16 measured energies of NH₃ and small organic molecules on Cu, Ag, Au and Pt, r²SCAN+rVV10 failed our check. It missed them by 0.22 eV on average (31% of their mean), always binding too strongly, and changes between like cases by 0.22 eV (42%). The other methods' errors in the energies were 11% in rev-vdW-DF2, 34% in vdW-DF2 and 55% in RPBE (4 cases). Against the RPA on its own structures, on Cu, Ru, Mo and TiN, r²SCAN+rVV10 bound molecules more strongly by 0.42 eV on average (44%, in 38 cases), and atoms and radicals by 0.45 eV (12%, in 17). rev-vdW-DF2 did so by 21% and 13%. In 70 random cases, two searches that were at least as thorough as this one differed by over 0.05 eV in five (by up to 1.2 eV, or about 50%), and in a sixth only one of them found a minimum with the molecule whole. So a lower structure is missed in a few per cent or more. In 25 cases, 1.3 to 2 times the area moved the energy by 0.02 eV on average (1%), and 0.19 at most. On ten metallic faces two more held layers moved CO's and O's energies by 0.06 eV on average (2%), and by 0.13 at most.", "adsorption_energy_eV": {"r²SCAN+rVV10": -3.0, "rev-vdW-DF2": -2.73, "vdW-DF2": null}, "why_null": {"vdW-DF2": "It didn't keep this form in that functional. It is split into N2 (bonded to the surface's W) and O (bonded to the surface's W). Within the adsorbate 1 N–O bond opened."}, "agreement": "The 2 functionals agree on the sign. They span 0.27 eV, or 9% of r²SCAN+rVV10's value.", "lower_product_from_another_start": {"about": "So in r²SCAN+rVV10 the whole adsorbate is at best metastable. The barrier to this wasn't calculated and may be high, and other products may lie lower.", "binding": "It is split into N2 (bonded to the surface's W) and O (bonded to the surface's W). Within the adsorbate 1 N–O bond opened.", "energy_from_the_same_zero_eV": {"r²SCAN+rVV10": -6.78, "rev-vdW-DF2": -6.21, "vdW-DF2": -5.45}}, "log10_of_the_desorption_rate_per_s": {"about": "Only an estimate, which takes the binding energy for the barrier. Its prefactor of 1e16 per second is assumed, and could be off by two or three powers of ten. Each 0.1 eV of error in the energy is about another, and r²SCAN+rVV10 mostly binds too strongly, so the true rate is probably higher, and may lie outside the range. A reaction may come first.", "150 °C": {"r²SCAN+rVV10": -20, "range_over_the_functionals": [-20, -17]}, "300 °C": {"r²SCAN+rVV10": -10, "range_over_the_functionals": [-10, -8]}}, "in_r²SCAN+rVV10": {"geometry": {"about": "A bond here is a distance within 0.4 Å of the sum of two covalent radii, or 0.3 Å with H.", "binding": "1 of its N is bonded to 3 W of the surface; its O is bonded to 1 W of the surface; 1 of its N is bonded to 2 W of the surface.", "bonds_to_the_surface": {"adsorbate N (which had bonds to 1 N) to surface W": {"ang": [2.05, 2.12, 2.36], "bond_index_ICOBI": [0.63, 0.55, 0.22]}, "adsorbate O (which had bonds to 1 N) to surface W": {"ang": [2.01], "bond_index_ICOBI": [0.59]}, "adsorbate N (which had bonds to 1 N and 1 O) to surface W": {"ang": [2.11, 2.17], "bond_index_ICOBI": [0.38, 0.47]}}, "height_of_its_lowest_N_over_the_outermost_W_ang": 1.29, "its_most_changed_bonds_free_and_adsorbed_ang": {"N–N": [[1.126, 1.388]], "N–O": [[1.179, 1.436]]}, "angles_free_and_adsorbed_deg": {"at its bonded N": [[180.0], [110.4]]}, "largest_move_in_the_slab_but_for_H_ang": {"W": 0.18}, "shortest_distance_to_its_periodic_images_ang": 9.08}, "parts_of_the_energy_eV": {"straining_the_slab": 0.41, "straining_the_adsorbate": 5.54, "joining_the_two_in_those_shapes": -8.95}, "rVV10's_term_within_the_whole_eV": -0.31, "bader_charges_e": {"net_on_the_adsorbate's_atoms": -1.84, "at_its_closest_bonds_before_and_after": {"adsorbate O (which had bonds to 1 N)": [-0.36, -0.65], "adsorbate N (which had bonds to 1 N and 1 O)": [0.17, -0.31], "adsorbate N (which had bonds to 1 N)": [0.19, -0.88], "surface W": [-0.06, 0.3]}}, "dipole_of_the_free_adsorbate_debye": 0.12, "work_function_clean_and_covered_eV": [4.99, 5.15], "d_band_centre_of_the_clean_site_from_the_fermi_level_eV": {"W": 0.0}, "vibrations": {"about": "Harmonic and unscaled. The slab is fixed. Modes against the surface are rough, and those under 100 cm⁻¹ aren't listed.", "free_per_cm": [2343, 1338, 617, 616], "adsorbed_per_cm": [912, 767, 681, 491, 445, 363, 323, 248, 159], "change_of_zero_point_energy_on_adsorption_eV": -0.03}, "structure": {"about": "In Å, from the slab's nearest atom, with z along the outward normal.", "cell_ang": [[10.951, 0.0, 0.0], [-3.65, 10.325, 0.0], [0.0, 0.0, 24.0]], "adsorbate": ["N 1.52 1.32 1.22", "N 0.17 1.51 1.46", "O -0.44 0.30 1.94"], "nearest_atoms_of_the_slab": ["W 0.00 0.00 0.00", "W 2.01 2.82 -0.08", "W 2.79 0.13 0.01", "W -0.85 2.73 -0.01", "W -2.71 0.12 -0.07", "W 1.00 1.43 -2.24", "W -1.75 -2.48 -0.12", "W 4.68 2.73 -0.10", "W 1.00 -2.51 -0.08", "W 3.72 1.43 -2.23"]}}, "as_the_other_functionals_relaxed_it": {"rev-vdW-DF2": {"lattice_longer_by_percent": 0.3, "bond_from_its_N_to_W_ang": 2.05}}, "orbital_levels_from_the_vacuum_eV": {"about": "An empty level within 1.2 eV of the vacuum is left out.", "r²SCAN+rVV10": {"free_adsorbate": {"highest_filled": -8.64, "lowest_empty": -1.22}}}, "runs_below": "They are those on the slab with its adsorbate, and any that ran out of memory. The references' had like inputs, and are left out with their warnings. The first steps were stopped after six on purpose, which the DFT code can call a failure.", "run_times": ["relaxations with a learned potential, and not DFT (67 atoms): 17 s on one shared H100.", "search for poses with the learned potential PET-MAD-S 1.6.0 and D3 (67 atoms): 490 s on 16 vCPUs (AMD EPYC).", "r²SCAN+rVV10 first steps from several poses in the DFT code, 4 runs (67 atoms): 557 to 1,437 s each on 8 vCPUs (AMD EPYC).", "r²SCAN+rVV10 relaxation, 2 runs (67 atoms): 482 to 1,255 s each on 8 vCPUs (AMD EPYC).", "r²SCAN+rVV10 forces at displaced structures, for vibrations, in the DFT code (67 atoms): 2,171 s on 8 vCPUs (AMD EPYC).", "r²SCAN+rVV10 single point, 2 runs (67 atoms): 331 to 501 s each on 8 vCPUs (AMD EPYC).", "rev-vdW-DF2 relaxation, 2 runs (67 atoms): 165 to 198 s each on 8 vCPUs (AMD EPYC).", "rev-vdW-DF2 single point, 2 runs (67 atoms): 65 to 93 s each on 8 vCPUs (AMD EPYC).", "vdW-DF2 relaxation, 2 runs (67 atoms): 675 to 816 s each on 8 vCPUs (AMD EPYC).", "vdW-DF2 single point, 2 runs (67 atoms): 123 to 139 s each on 8 vCPUs (AMD EPYC)."]}